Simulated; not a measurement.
{"formula": "SrPd3Pt2", "space_group": "P6/mmm", "property": "electric field gradients and quadrupole couplings", "method": {"name": "r²SCAN", "program": "our DFT code", "known_error": "These runs use's own PAW data, which differ from the ground state's."}, "notes": ["The gradients are for atoms at rest. Vzz is the tensor's principal value of largest size. A coupling is the size of eQVzz/h, for the isotope's tabulated quadrupole moment Q (Stone, IAEA, INDC(NDS)-0833, 2021).", "Spin–orbit coupling is left out, which can move the gradients at and beside Pt. In our tests it moved some heavy elements' by next to nothing, and Bi's in Bi₂Se₃ by over half.", "We haven't compared a gradient at Pt with measurement, so the known error doesn't cover it."], "caution": "Some of these results are doubtful; see the notes after them.", "values": {"sites": {"Sr": {"Vzz_1e21_V_per_m2": 7.44, "asymmetry": 0.0, "isotope": "87Sr", "quadrupole_coupling_size_MHz": 54.9, "highest_NQR_line_MHz": 9.15}, "Pd": {"Vzz_1e21_V_per_m2": -1.53, "asymmetry": 0.46, "isotope": "105Pd", "quadrupole_coupling_size_MHz": 24.4, "highest_NQR_line_MHz": 7.04}, "Pt": {"Vzz_1e21_V_per_m2": -4.89, "asymmetry": 0.0, "Vzz_axis": "along c"}}}, "structure": {"cell": {"a": 5.458, "c": 4.343}, "sites": [["Sr", "1a", 0, 0, 0], ["Pd", "3g", 0.5, 0, 0.5], ["Pt", "2c", "1/3", "2/3", 0]], "relaxed_in": "r²SCAN", "starting_structure": "a calculated one from the Open Quantum Materials Database"}, "ground_state": {"method": "r²SCAN", "program": "our DFT code", "energy_above_hull_meV_per_atom": 78, "magnetic_order": "none"}, "notes_on_the_results": {"notes": ["By Löwdin's projections in our DFT code, Pt's d orbitals hold 9.06 electrons, and dxy + dx²−y² − (dxz + dyz)/2 − dz² is +0.26, with z along the axis of Vzz. These counts move charge from anions to cations, so they compare only between sites with like neighbours, and to about 0.03 electron. A positive imbalance makes Vzz more positive, but uneven p orbitals, which aren't counted, often outweigh it.", "The gradient at Pd and Pt is what is left of large parts that cancel. In our repeats of gradients over 0.3 × 10²¹ V/m² that passed our other checks, our DFT code's and VASP's sizes differed by over a quarter at 3 of 36 sites of Pd.", "At Sr and Pd, a coarser mesh of k-points may change the gradient by up to a quarter, or by 0.04 × 10²¹ V/m² where it is small."]}, "run_times": {"this_property": ["Our DFT code, r²SCAN single point with electric field gradients (6 atoms, 4,275 k-points): 40 s on 4 vCPUs (Intel Xeon).", "Our DFT code, r²SCAN single point with electric field gradients on a coarser k-mesh as a check (6 atoms, 2,160 k-points): 54 s on 4 vCPUs (Intel Xeon).", "Our DFT code, r²SCAN single point (6 atoms, 972 k-points): 13 s on 4 vCPUs (AMD EPYC).", "Together these used 7.1 vCPU-minutes."]}}